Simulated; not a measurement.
{"formula": "Y2Ru5GeSi2", "space_group": "P4/mbm", "property": "orbital make-up of the electronic states", "method": {"name": "r²SCAN, with Löwdin's projections of the states", "program": "our DFT code", "known_error": "In our tests on 61 crystals, our DFT code and VASP agreed within 0.05 eV on a centre and 1 point on a share nine times in ten, but another choice of orbitals often changes a share by 10 to 60% of itself, and typically moves a centre by 0.1 eV, or by 0.3 for an early metal's d and 0.7 for a metal's p."}, "notes": ["Our DFT code projects the states on free atoms' orbitals, made orthogonal by Löwdin's method, and our own script averages over energy, so counts and shares are approximate.", "A shell's centre is the mean energy of the middle 80% of its filled states, over all its element's atoms, and its marks are the means around their 10% and 90% points. Its count includes its share of the bonds, so a formally empty shell has one too.", "Energies are from the Fermi level, and states are counted down to −12 eV, or −17 for Y 4d, Ge 4s, Ge 4p and Si 3p. A shell may have gaps between its marks, so its centre is a mean and needn't be a level. Weight in a distant band can pull a mark far out, and the centre too.", "Densities of states are of both spins, and are converged to about 5%, except beside narrow peaks and in dips. Those at the Fermi level are averaged over about 0.1 eV, so beside a steep edge they take in its tail.", "The rest of the states lies in shells that aren't named, such as most elements' outer s, or in no orbital, as between the atoms. Most metals' empty p shells aren't projected on, so their neighbours' counts and shares take in part of that weight.", "The d shell of Y is wide enough to take in part of the neighbours' states, so its weight in the filled states and at the Fermi level can be too high."], "values": {"filled_shells": {"Y 4d": {"electrons_per_atom": 2.0, "centre_eV": -2.58, "lower_mark_eV": -6.4, "upper_mark_eV": -0.7}, "Ru 4d": {"electrons_per_atom": 7.5, "centre_eV": -2.27, "lower_mark_eV": -4.8, "upper_mark_eV": -0.6}, "Ge 4s": {"electrons_per_atom": 1.3, "centre_eV": -9.22, "lower_mark_eV": -10.5, "upper_mark_eV": -6.3}, "Ge 4p": {"electrons_per_atom": 2.7, "centre_eV": -3.54, "lower_mark_eV": -5.7, "upper_mark_eV": -1.2}, "Si 3p": {"electrons_per_atom": 2.6, "centre_eV": -4.13, "lower_mark_eV": -5.8, "upper_mark_eV": -1.7}}, "states_at_the_fermi_level_per_eV_per_atom": 0.31, "mean_states_per_eV_per_atom_in_ranges_from_the_fermi_level": {"−1.5 to 0 eV": 1.06, "−0.3 to 0 eV": 0.47, "0 to 0.3 eV": 0.31, "0 to 1.5 eV": 0.35}, "shares_at_the_fermi_level_percent": {"Ru 4d": 59, "Y 4d": 15, "Si 3p": 6, "Ge 4p": 4, "the rest": 15}, "states_at_the_fermi_level_per_eV_per_atom_of_its_element": {"Y 4d": 0.24, "Ru 4d": 0.37, "Ge 4s": 0.009, "Ge 4p": 0.13, "Si 3p": 0.097}}, "structure": {"cell": {"a": 9.931, "c": 3.181}, "sites": [["Y", "4g", 0.1732, 0.6732, 0], ["Ru", "2c", 0, 0.5, 0.5], ["Ru", "8j", 0.0667, 0.2053, 0.5], ["Ge", "2a", 0, 0, 0], ["Si", "4g", 0.3727, 0.8727, 0]], "relaxed_in": "r²SCAN", "starting_structure": "a calculated one from the Alexandria database"}, "ground_state": {"method": "r²SCAN", "program": "our DFT code", "energy_above_hull_meV_per_atom": 55, "magnetic_order": "none"}, "notes_on_the_results": {"notes": ["Within 1.5 eV of the Fermi level the density of states, per eV and atom and averaged over about 0.1 eV, is highest (1.68) at −1.45 eV. It stays above half of that from −2.93 to −0.33 eV, which reaches beyond those 1.5 eV. Within 1.5 eV of the Fermi level it is lowest (0.16) at +0.80 eV."]}, "run_times": {"this_property": ["Our DFT code, r²SCAN single point with density of states (20 atoms, 176 k-points, 1,029-point k-mesh for the density of states): 74 s on 16 vCPUs (Intel Xeon)."]}}